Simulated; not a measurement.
{"material": "amorphous SiO₂/largely crystalline HfO₂ with an oxide layer of Ho", "family": "dipole layers between amorphous silica and largely crystalline hafnia", "design": {"dopant": "Ho", "codopant": null, "share": 50}, "added_cations_1e14_per_cm2": {"Ho": 7.26}, "method": "Learned potentials made this structure. NEP89 quenched the two films, and PET-MAD relaxed them, and then, with every mass set to 25 u, melted the middle of the stack at 5000 K, held it at 3200 K for 4.5 ps, cooled it to 1400 K in 9 ps and then to 100 K, and relaxed it. r²SCAN in our DFT code at 500 eV (PAW, Γ point, dipole correction) then relaxed it for up to 12 steps, towards 0.12 eV/Å. Atoms tagged 0 stayed where the potentials put them, and those tagged 2 moved as one body. The undoped stacks' and crystalline oxides' values were calculated beforehand in our DFT code, with the same PAW files. A threshold shift is the vacuum step of a blank, which is the same stack with a layer of HfO₂, less this stack's. The learned potential is poor for open 4f shells, so it melted Y in place of Ho, and only the DFT relaxation tells the two apart. There Ho is trivalent, with its 4f electrons held in the core, so their levels are left out of the gap.", "check_against_measurements": "This method missed its check: for six elements, differences between mean shifts were 0.32 V off, where 0.25 was allowed and predicting no change gives 0.44. That supports a large change's direction, and not its size. The other quantities are unchecked. No measured shift was compared for Ho.", "limits": "There is no silicon channel, gate metal or fixed charge, and the layer was put at the interface by hand. The potentials have no explicit long-range electrostatics. PET-MAD's energies favour large dipoles more than r²SCAN's do, so it probably exaggerates differences between layers. The slab's free faces can set its gap. The melt's height is fixed by an assumed volume for each oxide, which the added thickness mostly repeats.", "note": "This is one small glass. Its step scatters from glass to glass by 0.6 to 1.2 V, depending on the layer, so only the mean of many is a prediction. A state's shares are as our DFT code divides it among the atoms, and another division would give other shares.", "caution": "Some of these results are doubtful; see the notes after them.", "zero_of_the_shifts": "The blank only adds HfO₂ to HfO₂, which should shift nothing, yet its vacuum step lies 0.26 ± 0.05 V from that of the stack with no layer, for an unknown cause. So the zero of these shifts is unsure by about that much, and those from the blank were mostly more negative than the measured ones.", "threshold_shift_of_all_cells_V": {"mean": -0.288, "standard_error": 0.065, "cells": 128, "mean_from_the_stack_with_no_layer": -0.023}, "r2SCAN": {"vacuum_step_hafnia_less_silica_eV": -0.805, "slab_gap_eV": 4.058, "highest_filled_state_shares": {"O": 0.95, "Si": 0.01, "Hf": 0.03, "Ho": 0.01}, "lowest_empty_state_shares": {"O": 0.4, "Si": 0.0, "Hf": 0.6, "Ho": 0.0}, "threshold_shift_V": -1.056, "largest_force_left_eV_per_angstrom": 0.103, "dopants": {"Ho": {"effective_coordination_number": 5.52, "oxygen_bond_angstrom": 2.279, "share_of_its_oxygens_on_Si": 0.52, "share_of_its_oxygens_on_Hf": 0.59}}, "Si_O_Si_bridges": 41, "oxygens_on_one_Si": 14, "O_O_bonds": 0}, "structure_from_the_learned_potentials": {"cell_angstrom": [10.5, 10.5, 29.0], "elements": "O O O O Si O Si O O O O O Si O O Si Si Si O Si Si O O O Si O Si O O Si O O O Si O O O O O Si Si O O Si O O O O O Si Si O O O O O O Si Si O Si O O O Si Si O O Si O O Si O Hf Hf O O O O O O O O O O O O Hf O O Hf Hf O O O Hf Hf O O Hf O Hf Hf O Hf Hf Hf Hf O O Hf O Hf O O O O O O O O O O Hf O O O O Hf Hf Hf Hf O O O O Hf O Hf O O Hf O O O O O O O O Ho O O Ho Ho O Ho Ho Ho O O O Ho Ho", "tags": "01001111001000010100011011110001001000001110110010001011111100011010110121211222221112211222122211121112112111222212111121112122211212222221211111111111111111111111", "positions_angstrom": [[7.958, 3.794, 7.512], [6.189, 8.448, 9.868], [5.118, 6.359, 5.212], [9.864, 5.05, 5.961], [2.887, 9.733, 9.409], [0.737, 2.866, 9.588], [3.187, 4.532, 10.904], [1.167, 1.52, 11.84], [9.252, 0.925, 7.663], [0.346, 1.408, 5.53], [2.518, 6.03, 10.844], [6.62, 9.999, 7.526], [1.799, 3.466, 8.474], [5.679, 4.941, 7.301], [5.818, 0.955, 5.353], [1.083, 6.667, 11.299], [1.825, 1.175, 6.208], [7.111, 8.228, 11.178], [1.164, 7.209, 6.419], [4.845, 2.131, 5.904], [5.746, 4.946, 5.668], [6.517, 3.708, 9.55], [4.809, 4.608, 11.234], [1.703, 10.051, 6.214], [0.935, 1.391, 10.277], [7.235, 4.231, 12.055], [0.896, 8.856, 13.635], [6.012, 1.979, 11.384], [5.318, 7.782, 7.542], [0.31, 5.913, 6.993], [3.46, 8.271, 5.867], [2.627, 3.8, 12.216], [8.858, 8.914, 8.692], [5.643, 9.071, 8.475], [2.967, 8.987, 10.841], [2.117, 8.838, 8.292], [7.311, 4.863, 5.203], [4.976, 3.59, 5.152], [1.847, 2.175, 7.496], [2.095, 8.552, 6.694], [9.512, 7.556, 9.3], [1.194, 7.595, 12.622], [7.64, 0.606, 9.735], [9.296, 1.217, 6.034], [0.15, 5.471, 11.883], [3.091, 3.868, 9.396], [4.357, 10.012, 8.793], [9.771, 6.56, 8.018], [8.445, 7.343, 10.585], [6.4, 3.652, 7.985], [5.002, 7.804, 5.942], [8.697, 2.614, 5.458], [0.423, 7.516, 10.088], [8.28, 0.032, 5.484], [10.203, 0.348, 9.98], [0.46, 3.837, 16.318], [10.053, 9.674, 13.437], [8.972, 0.052, 8.976], [1.014, 2.318, 15.894], [4.275, 8.151, 13.045], [6.719, 10.214, 5.889], [3.318, 1.574, 5.63], [5.481, 2.404, 7.414], [8.414, 1.682, 12.106], [7.296, 0.885, 11.298], [8.514, 4.124, 6.016], [2.235, 0.678, 9.61], [6.064, 8.851, 5.264], [6.117, 3.612, 11.083], [7.13, 9.784, 11.864], [1.253, 4.799, 7.725], [3.457, 9.346, 12.364], [6.275, 2.405, 22.025], [6.588, 7.866, 16.882], [7.739, 2.403, 23.417], [9.811, 0.687, 20.252], [7.775, 3.064, 16.022], [1.021, 5.906, 22.028], [1.022, 9.41, 22.024], [1.024, 2.409, 22.034], [8.997, 9.419, 21.827], [3.786, 7.659, 23.783], [8.185, 0.794, 18.397], [1.35, 3.693, 19.669], [9.815, 7.574, 20.084], [6.592, 4.151, 23.847], [3.749, 9.42, 21.828], [9.226, 9.406, 19.385], [9.894, 9.065, 17.577], [3.784, 4.157, 23.794], [5.162, 7.654, 22.318], [7.744, 5.902, 23.416], [4.781, 6.92, 17.571], [1.347, 7.658, 23.836], [9.0, 2.406, 21.835], [5.156, 0.656, 22.317], [7.188, 3.033, 13.958], [7.37, 8.692, 18.964], [3.341, 4.674, 18.412], [10.406, 0.659, 22.319], [2.607, 9.397, 16.982], [4.897, 5.948, 19.279], [5.689, 9.552, 19.515], [6.597, 7.654, 23.843], [1.318, 4.717, 17.977], [8.082, 1.895, 20.007], [7.744, 9.407, 23.413], [3.305, 3.026, 19.76], [9.845, 5.515, 17.977], [7.26, 5.248, 14.537], [2.494, 5.906, 23.413], [6.271, 9.405, 22.028], [2.492, 2.407, 23.422], [9.032, 4.158, 23.79], [8.522, 3.818, 19.731], [1.34, 0.656, 23.846], [10.056, 6.069, 14.834], [5.258, 9.727, 17.649], [3.1, 5.798, 14.558], [5.232, 3.456, 13.828], [9.031, 0.655, 23.792], [6.854, 5.979, 18.954], [3.822, 1.351, 18.954], [8.66, 5.794, 19.618], [6.589, 0.656, 23.842], [4.342, 0.668, 15.193], [3.782, 0.659, 23.79], [1.343, 4.16, 23.848], [10.409, 7.659, 22.315], [3.609, 0.466, 17.049], [10.327, 7.433, 16.54], [10.408, 4.155, 22.322], [1.537, 6.6, 17.259], [8.999, 5.908, 21.831], [9.036, 7.66, 23.784], [3.751, 5.904, 21.831], [2.493, 9.41, 23.412], [3.749, 2.411, 21.836], [5.156, 4.152, 22.322], [2.192, 9.811, 13.329], [6.273, 5.902, 22.031], [8.777, 4.801, 15.854], [6.319, 0.755, 20.311], [5.002, 4.07, 20.226], [1.638, 2.573, 14.399], [4.411, 0.154, 12.447], [4.99, 7.749, 20.21], [7.143, 1.081, 14.323], [7.298, 9.387, 15.848], [9.301, 3.73, 13.934], [3.634, 1.976, 13.426], [10.294, 1.302, 15.643], [5.446, 7.638, 15.234], [8.244, 0.795, 16.268], [1.304, 4.802, 13.848], [2.144, 1.987, 16.964], [10.169, 1.362, 13.309], [3.208, 7.529, 16.042], [8.625, 5.771, 12.772], [8.254, 6.786, 16.567], [6.806, 7.253, 12.424], [1.039, 8.238, 15.132], [5.14, 5.989, 13.673], [5.858, 9.722, 14.142]]}, "structure_after_r2SCAN": {"cell_angstrom": [10.5, 10.5, 29.0], "elements": "O O O O Si O Si O O O O O Si O O Si Si Si O Si Si O O O Si O Si O O Si O O O Si O O O O O Si Si O O Si O O O O O Si Si O O O O O O Si Si O Si O O O Si Si O O Si O O Si O Hf Hf O O O O O O O O O O O O Hf O O Hf Hf O O O Hf Hf O O Hf O Hf Hf O Hf Hf Hf Hf O O Hf O Hf O O O O O O O O O O Hf O O O O Hf Hf Hf Hf O O O O Hf O Hf O O Hf O O O O O O O O Ho O O Ho Ho O Ho Ho Ho O O O Ho Ho", "tags": "01001111001000010100011011110001001000001110110010001011111100011010110121211222221112211222122211121112112111222212111121112122211212222221211111111111111111111111", "positions_angstrom": [[7.958, 3.794, 7.512], [6.184, 8.414, 9.854], [5.118, 6.359, 5.212], [9.864, 5.05, 5.961], [2.88, 9.735, 9.399], [0.746, 2.852, 9.596], [3.166, 4.477, 10.934], [1.196, 1.436, 11.84], [9.252, 0.925, 7.663], [0.346, 1.408, 5.53], [2.491, 5.972, 10.963], [6.62, 9.999, 7.526], [1.799, 3.466, 8.474], [5.679, 4.941, 7.301], [5.818, 0.955, 5.353], [1.011, 6.581, 11.327], [1.825, 1.175, 6.208], [7.1, 8.147, 11.161], [1.164, 7.209, 6.419], [4.845, 2.131, 5.904], [5.746, 4.946, 5.668], [6.466, 3.659, 9.552], [4.796, 4.545, 11.271], [1.703, 10.051, 6.214], [0.96, 1.371, 10.271], [7.263, 4.112, 12.019], [0.78, 8.789, 13.674], [6.015, 1.89, 11.394], [5.318, 7.782, 7.542], [0.31, 5.913, 6.993], [3.46, 8.271, 5.867], [2.612, 3.659, 12.191], [8.858, 8.914, 8.692], [5.643, 9.071, 8.475], [2.827, 8.942, 10.795], [2.117, 8.838, 8.292], [7.311, 4.863, 5.203], [4.976, 3.59, 5.152], [1.847, 2.175, 7.496], [2.095, 8.552, 6.694], [9.511, 7.543, 9.296], [0.92, 7.598, 12.568], [7.676, 0.586, 9.764], [9.296, 1.217, 6.034], [0.124, 5.345, 11.902], [3.084, 3.877, 9.4], [4.357, 10.012, 8.793], [9.771, 6.56, 8.018], [8.444, 7.31, 10.566], [6.4, 3.652, 7.985], [5.002, 7.804, 5.942], [8.697, 2.614, 5.458], [0.426, 7.398, 10.057], [8.28, 0.032, 5.484], [10.242, 0.318, 9.961], [0.585, 3.652, 16.261], [9.987, 9.728, 13.588], [8.993, 0.044, 8.977], [1.176, 2.136, 15.948], [4.208, 7.964, 12.848], [6.719, 10.214, 5.889], [3.318, 1.574, 5.63], [5.481, 2.404, 7.414], [8.41, 1.574, 12.181], [7.306, 0.797, 11.329], [8.514, 4.124, 6.016], [2.272, 0.702, 9.588], [6.064, 8.851, 5.264], [6.1, 3.531, 11.091], [7.123, 9.694, 11.854], [1.253, 4.799, 7.725], [3.369, 9.209, 12.31], [5.531, 2.077, 21.737], [6.39, 7.645, 16.73], [6.996, 2.075, 23.129], [9.442, 0.417, 19.953], [7.85, 2.759, 15.89], [0.278, 5.578, 21.74], [0.279, 9.082, 21.736], [0.281, 2.081, 21.746], [8.254, 9.091, 21.539], [3.042, 7.331, 23.496], [7.965, 0.523, 17.957], [1.201, 3.269, 19.436], [9.375, 7.301, 19.828], [5.848, 3.823, 23.559], [3.006, 9.092, 21.54], [8.741, 9.155, 19.158], [9.579, 8.878, 17.389], [3.041, 3.829, 23.506], [4.418, 7.326, 22.03], [7.001, 5.574, 23.128], [4.619, 6.573, 17.355], [0.604, 7.33, 23.548], [8.257, 2.078, 21.547], [4.412, 0.328, 22.029], [7.182, 2.796, 13.886], [6.975, 8.307, 18.764], [3.12, 4.355, 18.07], [9.662, 0.33, 22.031], [2.496, 9.205, 16.701], [4.581, 5.608, 19.061], [5.311, 9.355, 19.365], [5.854, 7.325, 23.555], [1.126, 4.579, 17.953], [7.922, 1.676, 19.542], [7.001, 9.079, 23.125], [3.009, 2.517, 19.308], [9.648, 5.236, 17.742], [7.224, 5.029, 14.475], [1.751, 5.578, 23.125], [5.528, 9.077, 21.74], [1.749, 2.079, 23.134], [8.288, 3.829, 23.503], [8.735, 3.627, 19.696], [0.597, 0.328, 23.558], [9.95, 5.868, 14.789], [5.154, 9.374, 17.396], [2.989, 5.659, 14.407], [5.24, 3.28, 13.749], [8.288, 0.327, 23.504], [6.516, 5.364, 18.823], [3.872, 0.591, 19.054], [8.349, 5.537, 19.36], [5.845, 0.328, 23.554], [4.301, 0.471, 15.06], [3.039, 0.33, 23.502], [0.6, 3.832, 23.56], [9.666, 7.33, 22.027], [3.631, 0.133, 16.892], [10.145, 7.202, 16.484], [9.665, 3.827, 22.034], [1.369, 6.492, 17.28], [8.255, 5.58, 21.543], [8.293, 7.332, 23.496], [3.008, 5.575, 21.543], [1.75, 9.082, 23.124], [3.006, 2.082, 21.548], [4.413, 3.824, 22.034], [2.15, 9.636, 13.357], [5.53, 5.573, 21.744], [8.694, 4.569, 15.795], [6.465, 0.345, 20.042], [4.491, 3.673, 19.962], [1.798, 2.403, 14.451], [4.343, 0.001, 12.367], [4.538, 7.461, 19.912], [7.032, 0.846, 14.248], [7.24, 9.033, 15.602], [9.36, 3.534, 13.88], [3.672, 1.831, 13.353], [10.471, 1.125, 15.666], [5.228, 7.459, 15.08], [8.406, 0.318, 15.942], [1.239, 4.573, 13.81], [2.275, 1.796, 17.112], [10.248, 1.373, 13.331], [3.042, 7.258, 15.958], [8.595, 5.643, 12.794], [8.057, 6.534, 16.568], [6.8, 7.155, 12.401], [0.862, 8.035, 15.102], [5.04, 5.873, 13.575], [5.764, 9.51, 14.024]]}, "notes_on_the_results": {"known_limit": "Where our DFT code holds a lanthanide's 4f shell in the core, it uses pslibrary's PAW files with an added f projector. That projector was set by agreement with VASP, so a repeat in VASP isn't wholly independent. "}, "run_times": ["melt and quench of 2 cells with the learned potential PET-MAD, 64 runs (164 atoms): 2,412 to 5,199 s each on 4 vCPUs (AMD EPYC, Intel Xeon).", "r²SCAN relaxation in our DFT code, 128 runs (164 atoms): 117 to 1,041 s each on 16 vCPUs (AMD EPYC, Intel Xeon).", "HSE06 single point in our DFT code, 4 runs (164 atoms): 493 to 879 s each on 16 vCPUs (AMD EPYC, Intel Xeon)."]}